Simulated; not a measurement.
{"formula": "CoPt2", "space_group": "Cmcm", "property": "optical response and colour of a metal", "method": {"name": "r²SCAN", "program": "dft", "known_error": "In our tests on 21 metals, its reflectance near 633 nm missed the measured one by 4 percentage points in the median, but by 19 to 28 in copper, TiN and AuAl₂, and in an earlier test by 38 in VN."}, "notes": ["The spectrum is that of independent particles, without local fields or spin–orbit coupling. The free electrons' damping isn't calculated, but taken as 0.1 eV. The transitions between bands are smeared by 0.1 eV, and their lifetimes, which would smooth peaks and dips, are left out.", "A reflectance is a flat surface's at normal incidence, and the colour is that of its mirror reflection in daylight. They and ε are means over polarisations. The film is free-standing and has that mean ε, and the sunlight is AM1.5G. The sphere is far smaller than the wavelength, and a value for a range is a mean over photon energy.", "These are the figures of the magnetic order that is given, and can change much with that order. The plasma energy and colour can be far off if the moments are false.", "The lowest plasmon is taken as the first energy at which ε₁ rises through zero with an ε₂ under 2, or under 5 if that zero is sharp.", "The remaining notes are on the crystal's structure and ground state.", "r²SCAN puts the magnetic metals Cr, Fe and Co too low in energy beside many of their compounds, so one that has been made can seem unstable, most of all where that element is among its competing phases.", "A non-collinear magnetic order, of which none was calculated, may be lower.", "r²SCAN can give a metal moments that are too large, or that the real one lacks, and can choose the wrong order."], "caution": "The crystal's structure or ground state is in some doubt; see the notes after the results.", "structure": {"cell": {"a": 3.816, "b": 11.426, "c": 3.909}, "sites": [["Co", "4c", 0, 0.0809, 0.25], ["Pt", "4c", 0, 0.4207, 0.25], ["Pt", "4c", 0, 0.7446, 0.25]], "relaxed_in": "r²SCAN", "starting_structure": "a calculated one from the Alexandria database"}, "values": {"unscreened_plasma_energy_of_free_electrons_eV": 4.95, "least_unscreened_plasma_energy_over_polarisations_eV": 4.77, "polarisation_of_plasmon_and_onset": "none, as they are those of the mean ε", "lowest_plasmon_eV": null, "interband_onset_eV": null, "reflectance_percent": {"450 nm": 63, "550 nm": 68, "633 nm": 70, "650 nm": 71}, "permittivity_at_633_nm": {"ε1": -16, "ε2": 31}, "interband_ε2": {"0.5 eV": 95, "0.75 eV": 77, "1 eV": 55, "1.25 eV": 48, "1.5 eV": 45, "2 eV": 29, "3 eV": 15, "5 eV": 5.7}, "plasmonic_quality_−ε1/ε2_at_633_nm": 0.51, "colour_CIELAB": {"L*": 86, "a*": 1, "b*": 3, "C*": 3}, "sunlight_absorbed_by_an_opaque_piece_percent": 30, "daylight_through_a_10_nm_film_percent": 16, "width_of_hyperbolic_range_eV": 0.0, "absorption_of_a_small_sphere_in_water_um2_per_um3": {"400 to 700 nm": 12, "700 to 1350 nm": 3.0}, "mean_interband_ε2_from_800_to_2500_nm": 62}, "ground_state": {"method": "r²SCAN", "program": "dft", "energy_above_hull_meV_per_atom": 29, "magnetic_order": "ferromagnetic", "kind_of_order_is_decided_in_this_method": false}, "notes_on_the_results": {"notes": ["The DFT code chose how many empty bands to sum for the spectrum, and its ε₁ includes the higher ones' part at each photon energy. The spectrum's run starts from the saved density of an earlier SCF, which was checked to have the ground state's energy and moments. That SCF may have taken several tries, with other starts or solvers. Those count in the run's time, but not in its input, iterations or warnings.", "The free electrons' plasma energy is 4.95 eV (5.1 along a, 4.8 along b and 5.0 along c). The mean ε₁ first rises through zero at 6.69 eV, but with an ε₂ of 3.7 that is too damped to count as a plasmon. With such a loss a zero counts only if its width is under a fifth of its energy, and this one's width is 3.01 eV. The mean ε has no plasmon up to 24 eV.", "The mean ε₂ of the transitions between bands is already over 1 at 0.3 eV, the lowest energy that is looked at, so no onset is given.", "At 633 nm, depending on the polarisation, it reflects 70% along a, 72% along b and 69% along c, a contrast of 2 points by the unrounded values.", "The absorption of a small sphere of it in water has no strong, clear peak between 0.5 and 5 eV, but rises to 93 μm² per μm³ by 5 eV. The sphere's plasmon needs ε₁ near −3.5 and a small ε₂.", "From 6.65 eV to 6.76 eV, ε₁ is negative for one polarisation and positive for another. But to count as hyperbolic it has to be larger in size than ε₂ in both, and no such range is 0.05 eV wide. Within that stretch it comes nearest at 6.69 eV, where ε is −0.16 + 3.9i along a, 0.00 + 3.7i along b and 0.13 + 3.5i along c.", "The remaining notes are on the crystal's structure and ground state.", "The crystal lies 29 meV per atom above another structure of this formula, one from Alexandria in space group I4/mmm.", "The magnetic order is undecided, since the lowest states are too close to rank with confidence."]}, "run_times": {"this_property": ["r²SCAN single point with independent-particle optics (6 atoms, 1,080 k-points, k·p interpolation between the k-points, spin-polarised): 75 min on 16 vCPUs (Intel Xeon)."]}}